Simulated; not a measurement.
{"formula": "Li13P4N10Cl3", "space_group": "Fm-3m", "property": "relaxed structure and formation energy", "method": {"name": "r²SCAN", "program": "dft", "known_error": "On compounds other than oxides and halides in our tests, it missed measured formation enthalpies by 0.06 eV per atom and volumes by 1.6% on average. Its competing phases and elements may have used one too. Put on one zero, their energies agreed within 0.13 meV per atom in nine of ten, but about one magnetic run in fifty ended in another state."}, "notes": ["A learned potential took the relaxation's first steps, and DFT finished it. No distortion of lower symmetry was looked for, except any that an order of spins or orbitals brings, so the crystal may be unstable against one.", "The hull is built from a list of measured and predicted phases of these elements, in the same method. Most of those were relaxed by a learned potential and then loosely by DFT, which in a few left the potential's cell as it was.", "A label such as Li1 counts that element's sites, in the structure's order.", "The formation energy is relative to bcc Li, black P (measured enthalpies usually start from red P or else from white P, which lies higher), N₂ molecules and Cl₂ molecules.", "Our list of phases has no other structure of this formula, so none was compared.", "The gap in r²SCAN is typically 20 to 30% too narrow, by our tests."], "structure": {"cell": {"a": 13.852}, "sites": [["Li", "24e", 0.144, 0, 0], ["Li", "32f", 0.3718, 0.3718, 0.3718], ["Li", "48h", 0, 0.1821, 0.1821], ["P", "32f", 0.1776, 0.1776, 0.1776], ["N", "32f", 0.1123, 0.1123, 0.1123], ["N", "48g", 0.1133, 0.25, 0.25], ["Cl", "24e", 0.3162, 0, 0]], "relaxed_in": "r²SCAN", "before_relaxation": {"source": "a measured one from the Crystallography Open Database", "space_group": "Fm-3m", "cell": {"a": 13.932}, "sites": [["Li", "24e", 0.1418, 0, 0], ["Li", "32f", 0.3711, 0.3711, 0.3711], ["Li", "48h", 0, 0.1841, 0.1841], ["P", "32f", 0.1777, 0.1777, 0.1777], ["N", "32f", 0.1125, 0.1125, 0.1125], ["N", "48g", 0.1136, 0.25, 0.25], ["Cl", "24e", 0.3166, 0, 0]]}}, "values": {"formation_energy_eV_per_atom": -1.149, "energy_above_hull_meV_per_atom": 0, "cohesive_energy_eV_per_atom": 4.01, "band_gap_eV": 4.22, "gap_is_direct": false, "least_direct_gap_eV": 4.44, "density_g_per_cm3": 2.3, "volume_Å3_per_atom": 11.07, "magnetic_order": "none", "dimensions_of_bonding": 3, "is_polar": false, "nearest_neighbours_Å": {"P–N": 1.57, "Li–N": 2.06, "Li–Cl": 2.39}, "neighbours": {"Li1": "4 N at 2.24 Å and 1 Cl at 2.39 Å [LiN₄Cl square pyramid]", "Li2": "3 N at 2.40 Å and 3 Cl at 2.63 Å [LiN₃Cl₃ octahedron, angles 68 to 102°]", "Li3": "4 N (2 at 2.06 and 2 at 2.07 Å), 2 P at 2.46 Å, 3 Li (2 at 2.58 and 1 at 2.66 Å) and 2 Cl at 3.13 Å", "P": "4 N (1 at 1.57 and 3 at 1.67 Å) and 3 Li at 2.46 Å", "N1": "1 P at 1.57 Å and 6 Li (3 at 2.07 and 3 at 2.24 Å)", "N2": "2 P at 1.67 Å (116° apart) and 4 Li (2 at 2.06 and 2 at 2.40 Å)", "Cl": "9 Li (1 at 2.39, 4 at 2.63 and 4 at 3.13 Å)"}, "lowest_mixture_of_other_formulas": [{"formula": "LiPN2", "space_group": "I-42d", "share_of_atoms": 0.4, "formation_energy_eV_per_atom": -0.965, "structure_is_from": "the Materials Project"}, {"formula": "Li7PN4", "space_group": "P-43n", "share_of_atoms": 0.4, "formation_energy_eV_per_atom": -0.847, "structure_is_from": "the Materials Project"}, {"formula": "LiCl", "space_group": "Fm-3m", "share_of_atoms": 0.2, "formation_energy_eV_per_atom": -2.071, "structure_is_from": "the Materials Project"}], "energy_above_that_mixture_meV_per_atom": -10}, "measured": ["Measured at 298 K: a = 13.932 Å (Bertschler et al., Chemistry - A European Journal, 2017; COD 1558899). The relaxed volume is 1.7% smaller. In the measured cell, the relaxed fractional coordinates put every atom within 0.04 Å of its measured place.", "Measured: volume 11.27 Å³/atom (298 K, diffraction)."], "notes_on_the_results": {"notes": ["Through its 4 N and 1 Cl, Li1 shares faces with 4 Li, edges with 4 Li, and corners with 8 Li (Li–Cl/N–Li 107 to 143°) and 4 P. Through its 3 N and 3 Cl, Li2 shares edges with 9 Li and 3 P, and corners with 15 Li (Li–Cl/N–Li 107 to 170°). Through its 4 N and 2 Cl, Li3 shares faces with 2 Li, edges with 9 Li and 2 P, and corners with 8 Li (Li–N/Cl–Li 107 to 143°) and 2 P. Through its 4 N, P shares edges with 6 Li, and corners with 6 Li and 3 P (P–N–P 116°).", "The relaxed crystal is itself among the listed phases, and the Materials Project or the COD lists a sample in its space group.", "No moments survive from a start with parallel spins.", "The band gap is indirect, from X to Γ. The least direct gap lies at Γ."]}, "run_times": {"relaxation_and_ground_state": ["The learned potential PET-MAD, first guess at the structure, which DFT may not use (60 atoms): 20 s on 4 vCPUs (AMD EPYC).", "r²SCAN single point, 2 runs (60 atoms): 11 s (16 k-points, spin-polarised) and 13 s (4×4×4 k-mesh) on 16 vCPUs (AMD EPYC).", "r²SCAN relaxation (60 atoms, 16 k-points, 6 steps): 13 s on 16 vCPUs (AMD EPYC).", "r²SCAN single point with band energies, 3 runs (60 atoms, 16 k-points): from 11 s (bands at 6 k-points) to 22 s (bands at 22 k-points) on 16 vCPUs (AMD EPYC), summing to 46 s.", "Together these used 23 vCPU-minutes."]}}